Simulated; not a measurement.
{"formula": "HgCrO4", "space_group": "P2_1/c", "property": "relaxed structure and formation energy", "method": {"name": "r²SCAN", "program": "dft", "known_error": "On oxides and halides in our tests, it missed measured formation enthalpies by 0.07 eV per atom and volumes by 1% on average. Its competing phases and elements may have used any of our builds. Put on one zero, their energies agreed within 0.13 meV per atom in nine of ten, but about one magnetic run in fifty ended in another state."}, "notes": ["The values with spin–orbit coupling rest on a further run, with no atom moved. All the others leave it out.", "The hull is built from a list of measured and predicted phases of these elements, in the same method. Most of those were relaxed by a learned potential and then loosely by DFT, which in a few left the potential's cell as it was.", "In our tests the cohesive energies of 22 transition metals missed by 0.4 eV per atom on average, and a compound carries its elements' errors in proportion.", "A label such as O1 counts that element's sites, in the structure's order.", "The gap in r²SCAN is typically 20 to 30% too narrow, by our tests."], "values": {"formation_energy_eV_per_atom": -1.325, "energy_above_hull_meV_per_atom": 0, "cohesive_energy_eV_per_atom": 3.88, "band_gap_eV": 2.01, "gap_is_direct": true, "least_direct_gap_eV": 2.01, "density_g_per_cm3": 6.07, "volume_Å3_per_atom": 14.44, "magnetic_order": "none", "formation_energy_with_spin_orbit_eV_per_atom": -1.32, "band_gap_with_spin_orbit_eV": 1.95, "least_direct_gap_with_spin_orbit_eV": 1.95, "dimensions_of_bonding": 3, "is_polar": false, "nearest_neighbours_Å": {"Cr–O": 1.6, "Hg–O": 2.1}, "neighbours": {"Hg": "7 O (2 at 2.10 and 5 at 2.45 to 2.79 Å, the nearest two 164° apart)", "Cr": "4 O at 1.60 to 1.69 Å [CrO₄ tetrahedron]", "O1": "1 Cr at 1.69 Å and 2 Hg at 2.10 and 2.62 Å", "O2": "1 Cr at 1.60 Å and 1 Hg at 2.45 Å (Cr–O–Hg 148°)", "O3": "1 Cr at 1.62 Å and 2 Hg at 2.50 and 2.79 Å", "O4": "1 Cr at 1.68 Å and 2 Hg at 2.10 and 2.73 Å"}, "shortest_distances_of_other_pairs_Å": {"Hg–Cr": 3.41, "Hg–Hg": 3.59}, "lowest_mixture_of_other_formulas": [{"formula": "HgCr2O7", "space_group": "P3_2", "share_of_atoms": 0.667, "formation_energy_eV_per_atom": -1.455, "structure_is_from": "the Materials Project"}, {"formula": "Hg3CrO6", "space_group": "P-1", "share_of_atoms": 0.333, "formation_energy_eV_per_atom": -0.991, "structure_is_from": "our own calculations"}], "energy_above_that_mixture_meV_per_atom": -24}, "measured": ["Measured: density 6.14 g/cm³."], "structure": {"cell": {"a": 5.502, "b": 8.553, "c": 8.868, "beta": 123.84}, "sites": [["Hg", "4e", 0.0898, 0.0376, 0.3372], ["Cr", "4e", 0.386, 0.6885, 0.6628], ["O", "4e", 0.1991, 0.6417, 0.1083], ["O", "4e", 0.2294, 0.5723, 0.4929], ["O", "4e", 0.2819, 0.2212, 0.7782], ["O", "4e", 0.4003, 0.6089, 0.841]], "relaxed_in": "r²SCAN", "before_relaxation": {"source": "a calculated one from the Materials Project", "space_group": "P2_1/c", "cell": {"a": 5.532, "b": 8.47, "c": 8.826, "beta": 124.41}, "sites": [["Hg", "4e", 0.0893, 0.0389, 0.3359], ["Cr", "4e", 0.3914, 0.6891, 0.6616], ["O", "4e", 0.203, 0.6398, 0.1027], ["O", "4e", 0.2313, 0.5667, 0.4917], ["O", "4e", 0.2742, 0.2209, 0.7792], ["O", "4e", 0.408, 0.6138, 0.8433]]}}, "notes_on_the_results": {"notes": ["DFT reaches this structure both by itself and after a learned potential has taken the relaxation's first steps. No distortion of lower symmetry was looked for, except any that an order of spins or orbitals brings, so the crystal may be unstable against one.", "Through its 7 O, Hg shares edges with 2 Hg, and corners with 2 Hg and 7 Cr. Through its 4 O, Cr shares corners with 7 Hg.", "The formation energy is relative to solid Hg, antiferromagnetic bcc Cr and O₂ molecules.", "Another structure of this formula, one from the Materials Project in space group Cmcm, lies 4 meV per atom above the crystal, which counts as a tie, and its volume is about 4% larger.", "The relaxed crystal is itself among the listed phases, one from the Materials Project, and the Materials Project or the COD lists a sample in its space group.", "No moments survive from a start with parallel spins.", "The band gap is direct, at the zone-boundary point k = (0.5, 0, 0). The valence bands are as high at a point near k = (0.49, 0, −0.18), to within 0.01 eV. Here k is in the reciprocal axes of the conventional cell."]}, "run_times": {"relaxation_and_ground_state": ["The learned potential PET-OMat, first guess at the structure, which DFT may not use (24 atoms): 8 s on 4 vCPUs (Intel Xeon).", "r²SCAN single point, 2 runs (24 atoms): 10 s (20 k-points) and 25 s (24 k-points, spin-polarised) on 4 vCPUs (AMD EPYC).", "r²SCAN single point (24 atoms, 36 k-points, spin-polarised): 11 s on 16 vCPUs (AMD EPYC).", "r²SCAN relaxation, 4 runs (24 atoms): from 9 s (20 k-points, 5 steps) to 13 s (24 k-points, 10 steps) on 16 vCPUs (AMD EPYC), summing to 43 s.", "r²SCAN single point with band energies, 2 runs (24 atoms, 36 k-points): 8 s (bands at 17 k-points) and 13 s (bands at 74 k-points) on 16 vCPUs (AMD EPYC).", "r²SCAN+SOC single point with band energies (24 atoms, 20 k-points, bands at 13 k-points): 14 s on 16 vCPUs (AMD EPYC).", "Together these used 27 vCPU-minutes."]}}